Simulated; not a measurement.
{"formula": "BaMg2IrAl", "space_group": "P4/mmm", "property": "electric field gradients and quadrupole couplings", "method": {"name": "r²SCAN", "program": "our DFT code", "known_error": "In our tests on 74 crystals, none a known magnet or with a U, 83 quadrupole couplings lay typically 10% from the measured ones, but small ones can be far off, and in four salts with nearly degenerate d orbitals Fe's Mössbauer splittings were mostly 1.6 to 3 times too large."}, "notes": ["The gradients are for atoms at rest. Vzz is the tensor's principal value of largest size. A coupling is the size of eQVzz/h, for the isotope's tabulated quadrupole moment Q (Stone, IAEA, INDC(NDS)-0833, 2021). The gradients are calculated with harder PAW data than usual, which can change the gradients at elements other than Ir by about a tenth.", "Spin–orbit coupling is left out, which can move the gradients at and beside Ir. In our tests it moved some heavy elements' by next to nothing, and Bi's in Bi₂Se₃ by over half.", "The gradient at Ir is less sure than the known error says. In our repeats of gradients over 0.3 × 10²¹ V/m² that passed our other checks, our DFT code's and VASP's sizes differed by over a quarter at 17 of 48 sites of Ni and 12 of 44 of Ir, against 4% of all others.", "The gradients are those of the magnetic state, whose order, uneven filling of the orbitals or slight distortion can give a site a gradient or an asymmetry that the structure's symmetry forbids. Where it makes a site's atoms differ, the largest is given. An NQR line leaves out the hyperfine field of that order, which would split it."], "caution": "Some of these results are doubtful; see the notes after them.", "structure": {"cell": {"a": 5.111, "c": 4.835}, "sites": [["Ba", "1a", 0, 0, 0], ["Mg", "2e", 0, 0.5, 0.5], ["Ir", "1d", 0.5, 0.5, 0.5], ["Al", "1c", 0.5, 0.5, 0]], "relaxed_in": "r²SCAN", "starting_structure": "a calculated one from the Alexandria database"}, "values": {"sites": {"Ba": {"Vzz_1e21_V_per_m2": 0.48, "asymmetry": 0.0, "isotope": "137Ba", "quadrupole_coupling_size_MHz": 2.72, "highest_NQR_line_MHz": 1.36}, "Mg": {"Vzz_1e21_V_per_m2": -4.9, "asymmetry": 0.19, "isotope": "25Mg", "quadrupole_coupling_size_MHz": 23.6, "highest_NQR_line_MHz": 7.02}, "Al": {"Vzz_1e21_V_per_m2": -7.19, "asymmetry": 0.0, "isotope": "27Al", "quadrupole_coupling_size_MHz": 25.5, "highest_NQR_line_MHz": 7.64}}}, "ground_state": {"method": "r²SCAN", "program": "our DFT code", "energy_above_hull_meV_per_atom": 28, "magnetic_order": "ferromagnetic", "kind_of_order_is_decided_in_this_method": false}, "notes_on_the_results": {"notes": ["At Ir, a coarser mesh of k-points changes the gradient by 6%.", "By Löwdin's projections, Ir's d orbitals hold 8.52 electrons, and dxy + dx²−y² − (dxz + dyz)/2 − dz² is +0.25, with z along the axis of Vzz. These counts move charge from anions to cations, so they compare only between sites with like neighbours, and to about 0.03 electron. A positive imbalance makes Vzz more positive, but uneven p orbitals, which aren't counted, often outweigh it.", "At Ba, Mg and Al, a coarser mesh of k-points may change the gradient by up to a quarter, or by 0.04 × 10²¹ V/m² where it is small.", "The remaining notes are on the crystal's structure and ground state.", "The magnetic order is undecided, since a rougher run with opposed spins, which are slight within the atomic spheres, ended near or below parallel spins and wasn't followed up. DFT often gives a metal weak moments that the real one lacks, so this one's may not be real."]}, "run_times": {"this_property": ["Our DFT code, r²SCAN single point with electric field gradients (5 atoms, 3,168 k-points, spin-polarised, 800 eV cutoff): 65 s on 16 vCPUs (AMD EPYC).", "Our DFT code, r²SCAN single point with electric field gradients (5 atoms, 1,458 k-points, spin-polarised, 800 eV cutoff): 2.1 min on 4 vCPUs (AMD EPYC).", "Our DFT code, r²SCAN single point (5 atoms, 686 k-points, spin-polarised): 37 s on 4 vCPUs (AMD EPYC).", "Together these used 28 vCPU-minutes."]}}